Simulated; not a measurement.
{"formula": "LaOs4As12", "space_group": "Im-3", "property": "relaxed structure and formation energy", "method": {"name": "r²SCAN", "program": "dft", "known_error": "On compounds other than oxides and halides in our tests, it missed measured formation enthalpies by 0.06 eV per atom and volumes by 1.6% on average. Its competing phases and elements may have used any of our builds. Put on one zero, their energies agreed within 0.13 meV per atom in nine of ten, but about one magnetic run in fifty ended in another state."}, "notes": ["A learned potential took the relaxation's first steps, and DFT finished it. No distortion of lower symmetry was looked for, except any that an order of spins or orbitals brings, so the crystal may be unstable against one.", "The values with spin–orbit coupling rest on a further run, with no atom moved. All the others leave it out.", "The hull is built from a list of measured and predicted phases of these elements, in the same method. Most of those were relaxed by a learned potential and then loosely by DFT, which in a few left the potential's cell as it was.", "In our tests the cohesive energies of 22 transition metals missed by 0.4 eV per atom on average, and a compound carries its elements' errors in proportion.", "The states at the Fermi level are averaged over about 0.1 eV.", "The formation energy is relative to double hcp La, hcp Os and black As (not its usual form).", "Our list of phases has no other structure of this formula, so none was compared."], "values": {"formation_energy_eV_per_atom": -0.442, "energy_above_hull_meV_per_atom": 0, "cohesive_energy_eV_per_atom": 4.61, "band_gap_eV": 0.0, "states_at_fermi_level_per_eV_per_atom": 0.53, "unenhanced_sommerfeld_coefficient_mJ_per_K2_per_mol_of_atoms": 1.25, "density_g_per_cm3": 9.47, "volume_Å3_per_atom": 18.55, "magnetic_order": "none", "formation_energy_with_spin_orbit_eV_per_atom": -0.436, "band_gap_with_spin_orbit_eV": 0.0, "states_at_fermi_level_with_spin_orbit_per_eV_per_atom": 0.53, "dimensions_of_bonding": 3, "is_polar": false, "nearest_neighbours_Å": {"Os–As": 2.46, "La–As": 3.25}, "neighbours": {"La": "12 As at 3.25 Å [distorted LaAs₁₂ icosahedron]", "Os": "6 As at 2.46 Å [OsAs₆ octahedron, angles 83 to 97°]", "As": "2 Os at 2.46 Å, 2 As at 2.56 and 2.59 Å and 1 La at 3.25 Å"}, "shortest_distances_of_other_pairs_Å": {"La–Os": 3.71}, "lowest_mixture_of_other_formulas": [{"formula": "OsAs2", "space_group": "Pnnm", "share_of_atoms": 0.706, "formation_energy_eV_per_atom": -0.282, "structure_is_from": "the Materials Project"}, {"formula": "LaAs2", "space_group": "P2_1/c", "share_of_atoms": 0.176, "formation_energy_eV_per_atom": -1.237, "structure_is_from": "the Materials Project"}, {"formula": "As", "share_of_atoms": 0.118}], "energy_above_that_mixture_meV_per_atom": -24}, "measured": ["The measured Debye temperature is 360 K, from the low-temperature heat capacity, on a polycrystal (Matsuhira et al., Journal of the Physical Society of Japan, 2009).", "The measured superconducting critical temperature is 3.2 K, by heat capacity (Juraszek et al., Acta Physica Polonica A, 2016).", "Measured: Sommerfeld coefficient 2.88 mJ/(K²·mol of atoms) (filled skutterudite).", "Measured: band gap 0 eV (filled skutterudite, a metal, no gap)."], "structure": {"cell": {"a": 8.576}, "sites": [["La", "2a", 0, 0, 0], ["Os", "8c", 0.25, 0.25, 0.25], ["As", "24g", 0, 0.1493, 0.3489]], "relaxed_in": "r²SCAN", "before_relaxation": {"source": "a calculated one from the Materials Project", "space_group": "Im-3", "cell": {"a": 8.575}, "sites": [["La", "2a", 0, 0, 0], ["Os", "8c", 0.25, 0.25, 0.25], ["As", "24g", 0, 0.1496, 0.3491]]}}, "notes_on_the_results": {"notes": ["Through its 12 As, La shares faces with 8 Os. Through its 6 As, Os shares faces with 2 La, and corners with 6 Os (Os–As–Os 121°).", "The relaxed crystal is itself among the listed phases, one from the Materials Project, and the Materials Project or the COD lists a sample in its space group.", "No moments survive from a start with parallel spins.", "Its Fermi level lies about 0.9 eV below a gap of about 0.5 eV, with 1 hole between them for every 17 atoms."]}, "run_times": {"relaxation_and_ground_state": ["r²SCAN single point, 4 runs (17 atoms): from 8 s (5×5×5 k-mesh, light settings) to 16 s (256 k-points) on 4 vCPUs (AMD EPYC), summing to 50 s.", "r²SCAN relaxation (17 atoms, 5×5×5 k-mesh, 4 steps): 8 s on 16 vCPUs (AMD EPYC).", "r²SCAN single point with band energies (17 atoms, 6×6×6 k-mesh, bands at 59 k-points): 15 s on 16 vCPUs (AMD EPYC).", "r²SCAN single point with density of states (17 atoms, 4×4×4 k-mesh, 8×8×8 k-mesh for the density of states): 8 s on 16 vCPUs (AMD EPYC).", "r²SCAN+SOC single point with density of states (17 atoms, 4×4×4 k-mesh, 8×8×8 k-mesh for the density of states): 19 s on 16 vCPUs (AMD EPYC).", "Together these used 17 vCPU-minutes."]}}